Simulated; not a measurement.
{"material": "amorphous Dy₀.₉Zr₀.₁O₁.₅₅ on InSb", "family": "amorphous insulators on silicon, germanium and other cubic channels", "design": {"channel": "InSb", "host": "Dy", "guest": "Zr", "share": 0.1, "nitrogen": 0}, "what": "one periodic stack of amorphous Dy₀.₉Zr₀.₁O₁.₅₅ and InSb(001), with two interfaces", "formula": "Dy60In48Zr7O116Sb40", "method": "A stack is periodic, with two abrupt interfaces on InSb(001), and has no native oxide, interlayer, hydrogen or fixed charge. Both of the channel's faces end in In. The insulator has just enough extra anions to take the electrons of the faces' cut bonds. The insulator was melted and quenched between the faces by the learned potential PET-MAD, with every mass set to 25 u, under restraints that keep the channel whole, its back bonds free of anions, the anions apart and the film unpolarised. Then r²SCAN relaxed it for up to about eight steps at one k-point, with the channel's inner planes held, and lined up the two sides by the potentials at their atoms. The insulator's edges are medians over 6 cells of the glass alone, which PET-MAD quenched and r²SCAN relaxed. They are from PBE0 with 1/ε∞ of exact exchange, in one snapshot of PET-MAD's zero-point and 300 K vibrations. The channel's edges are HSE06's at r²SCAN's lattice, with the valence edge raised as spin–orbit coupling raises r²SCAN's. The code is our DFT code, but for the channel's lattice and spin–orbit shift and the glass's ε∞, which are VASP's.", "check_against_measurements": {"summary": "This method failed its check, against internal photoemission from one group on 12 channels and photoemission from seven groups on silicon. Between channels, a change in the insulator's conduction edge over the channel's valence edge was 0.68 eV off (root mean square), where 0.5 was allowed and predicting no change gives 0.70. A change of insulator was 0.69 eV off for electrons, against 0.64, and 0.87 for holes, against 0.92. Without silica, both were about twice as far off as predicting no change. Against internal photoemission, the conduction edges of insulators other than silica lay 0.5 eV too low on silicon, on average, and 0.5 eV too high on germanium. Barriers for holes were 0.7 eV too high on average, and Al₂O₃'s and HfO₂'s on silicon 0.9 to 2.3 eV too high. Nine of the alloy channels weren't compared, SiGe among them. The channel's gap, which the barrier for electrons subtracts, is unchecked, as are the density, the permittivity and the bonds.", "properties": {}}, "known_limit": "Where our DFT code holds a lanthanide's 4f shell in the core, it uses pslibrary's PAW files with an added f projector. That projector was set by agreement with VASP, so a repeat in VASP isn't wholly independent.", "caveats": ["The potential feels no long-range field, and it sets where the ions near the interface end up, and so the interface's dipole. Melting eight pairs again in r²SCAN moved their mean barriers by up to 0.7 eV, and the standard errors leave that out.", "A stack has a gap if r²SCAN gives it over 0.3 eV at its one k-point. The others are averaged in, and the mean is unsound if they are the majority.", "The learned potential treated Dy as Y. DFT has Dy with its 4f shell in the core, so the edges leave out any 4f levels.", "By our own rule, a cell is partly crystallised if its cations' strongest Bragg peak is over half a perfect crystal's. Glassy ones have 0.15 to 0.4 of it, and some lie between.", "The hybrid's gaps of these glasses can miss those of real films by about 2 eV either way. Silica's is 9.9 eV against a measured 8.9 (Afanas'ev and Stesmans, 2000)."], "caution": "Some of these results are doubtful; see the notes after them.", "this_stack": {"electron_barrier_ev": 2.526, "hole_barrier_ev": 2.797, "r2scan_gap_at_one_k_point_ev": 0.869}, "mean_of_all_stacks": {"electron_barrier_ev": 2.886, "hole_barrier_ev": 2.437, "percent_with_a_gap": 100.0}, "partly_crystallised": false, "strongest_bragg_peak_of_the_cations": 0.236, "mean_atom_of_the_channel_faces": {"bonds_to_insulator_anions": 2.562, "bonds_to_insulator_cations": 0.125, "bonds_along_the_face": 0.0, "share_with_under_four_bonds": 0.0}, "largest_force_left_ev_angstrom": 0.205, "quench_ps": 13.8, "structure_from_learned_potential": {"lattice_angstrom": [[13.113, 0.0, 0.0], [0.0, 13.113, 0.0], [0.0, 0.0, 34.028]], "sites_fractional": [["In", 0.0232, 0.0327, 0.4661], ["In", 0.2967, 0.2774, 0.4711], ["In", 0.0213, 0.5406, 0.5051], ["In", 0.2573, 0.7317, 0.508], ["In", 0.4853, 0.9442, 0.4876], ["In", 0.7659, 0.2642, 0.5036], ["In", 0.5333, 0.5356, 0.4903], ["In", 0.7406, 0.7238, 0.4672], ["Sb", 0.1281, 0.3885, 0.4379], ["Sb", 0.3899, 0.1076, 0.4339], ["Sb", 0.1413, 0.8689, 0.4352], ["Sb", 0.3738, 0.6317, 0.4436], ["Sb", 0.6418, 0.3831, 0.4441], ["Sb", 0.8741, 0.1598, 0.4345], ["Sb", 0.6266, 0.8779, 0.4288], ["Sb", 0.9044, 0.6155, 0.4361], ["In", 0.0133, 0.2639, 0.3849], ["In", 0.2503, 0.0005, 0.3845], ["In", 0.0085, 0.7588, 0.3852], ["In", 0.2566, 0.5061, 0.3882], ["In", 0.5095, 0.2569, 0.3894], ["In", 0.762, 0.0158, 0.3857], ["In", 0.4917, 0.7444, 0.3865], ["In", 0.7553, 0.4984, 0.388], ["Sb", 0.125, 0.125, 0.3372], ["Sb", 0.375, 0.375, 0.3372], ["Sb", 0.125, 0.625, 0.3372], ["Sb", 0.375, 0.875, 0.3372], ["Sb", 0.625, 0.125, 0.3372], ["Sb", 0.875, 0.375, 0.3372], ["Sb", 0.625, 0.625, 0.3372], ["Sb", 0.875, 0.875, 0.3372], ["In", 0.0, 0.0, 0.289], ["In", 0.25, 0.25, 0.289], ["In", 0.0, 0.5, 0.289], ["In", 0.25, 0.75, 0.289], ["In", 0.5, 0.0, 0.289], ["In", 0.75, 0.25, 0.289], ["In", 0.5, 0.5, 0.289], ["In", 0.75, 0.75, 0.289], ["Sb", 0.125, 0.375, 0.2408], ["Sb", 0.375, 0.125, 0.2408], ["Sb", 0.125, 0.875, 0.2408], ["Sb", 0.375, 0.625, 0.2408], ["Sb", 0.625, 0.375, 0.2408], ["Sb", 0.875, 0.125, 0.2408], ["Sb", 0.625, 0.875, 0.2408], ["Sb", 0.875, 0.625, 0.2408], ["In", 0.0, 0.25, 0.1927], ["In", 0.25, 0.0, 0.1927], ["In", 0.0, 0.75, 0.1927], ["In", 0.25, 0.5, 0.1927], ["In", 0.5, 0.25, 0.1927], ["In", 0.75, 0.0, 0.1927], ["In", 0.5, 0.75, 0.1927], ["In", 0.75, 0.5, 0.1927], ["Sb", 0.125, 0.125, 0.1445], ["Sb", 0.375, 0.375, 0.1445], ["Sb", 0.125, 0.625, 0.1445], ["Sb", 0.375, 0.875, 0.1445], ["Sb", 0.625, 0.125, 0.1445], ["Sb", 0.875, 0.375, 0.1445], ["Sb", 0.625, 0.625, 0.1445], ["Sb", 0.875, 0.875, 0.1445], ["In", 0.005, 0.9945, 0.0961], ["In", 0.2462, 0.2572, 0.0964], ["In", 0.0032, 0.4977, 0.0941], ["In", 0.2399, 0.7567, 0.0961], ["In", 0.4968, 0.0079, 0.0945], ["In", 0.7547, 0.2453, 0.0952], ["In", 0.4997, 0.5013, 0.0938], ["In", 0.7394, 0.7593, 0.0948], ["Sb", 0.1362, 0.3827, 0.0445], ["Sb", 0.3875, 0.1533, 0.0466], ["Sb", 0.1101, 0.8642, 0.0443], ["Sb", 0.3649, 0.6378, 0.0447], ["Sb", 0.6306, 0.3718, 0.0446], ["Sb", 0.8848, 0.1204, 0.0468], ["Sb", 0.6082, 0.8794, 0.0423], ["Sb", 0.8834, 0.6459, 0.0499], ["In", 0.0367, 0.2247, 0.9996], ["In", 0.2395, 0.0199, 0.0193], ["In", 0.9627, 0.7431, 0.9796], ["In", 0.2324, 0.5416, 0.9895], ["In", 0.5194, 0.2597, 0.986], ["In", 0.7784, 0.971, 0.0022], ["In", 0.416, 0.8104, 0.9953], ["In", 0.7515, 0.5228, 0.0073], ["O", 0.9222, 0.0367, 0.7078], ["O", 0.3999, 0.9509, 0.8728], ["O", 0.3997, 0.2824, 0.7145], ["Dy", 0.749, 0.9852, 0.5146], ["Dy", 0.4862, 0.9718, 0.583], ["O", 0.9072, 0.5342, 0.616], ["O", 0.6232, 0.6178, 0.8143], ["Dy", 0.0328, 0.376, 0.7108], ["Dy", 0.8625, 0.2015, 0.8456], ["O", 0.3014, 0.4973, 0.6078], ["Zr", 0.5479, 0.8965, 0.8576], ["Dy", 0.1293, 0.977, 0.935], ["Dy", 0.1544, 0.7315, 0.6908], ["Dy", 0.6316, 0.1736, 0.8019], ["O", 0.4246, 0.6112, 0.778], ["O", 0.9449, 0.8374, 0.6649], ["Dy", 0.6101, 0.5663, 0.7503], ["O", 0.146, 0.8538, 0.8659], ["Zr", 0.4754, 0.6122, 0.8368], ["O", 0.8973, 0.4707, 0.7123], ["O", 0.4874, 0.5279, 0.5537], ["Zr", 0.8472, 0.3426, 0.9234], ["Dy", 0.1587, 0.829, 0.5919], ["Dy", 0.2396, 0.2199, 0.7052], ["Dy", 0.1127, 0.0407, 0.8407], ["Dy", 0.649, 0.7264, 0.6528], ["Dy", 0.5993, 0.8719, 0.7577], ["O", 0.7255, 0.4385, 0.9001], ["Dy", 0.6605, 0.7595, 0.5555], ["O", 0.9078, 0.2528, 0.7206], ["O", 0.107, 0.8865, 0.7275], ["Dy", 0.3779, 0.0955, 0.8322], ["O", 0.1432, 0.3947, 0.8604], ["Dy", 0.9662, 0.0761, 0.5634], ["O", 0.8343, 0.5678, 0.8553], ["O", 0.1152, 0.1032, 0.6785], ["O", 0.9968, 0.6555, 0.5508], ["Dy", 0.0263, 0.503, 0.9489], ["O", 0.3275, 0.575, 0.9387], ["O", 0.7684, 0.9127, 0.75], ["O", 0.6046, 0.9235, 0.9097], ["Dy", 0.3568, 0.4088, 0.5494], ["Dy", 0.7873, 0.5054, 0.6591], ["Dy", 0.2795, 0.9187, 0.7457], ["Dy", 0.9241, 0.5801, 0.7615], ["Dy", 0.4952, 0.5613, 0.9465], ["O", 0.6497, 0.5726, 0.6234], ["O", 0.3286, 0.9364, 0.9719], ["Dy", 0.1418, 0.3143, 0.8033], ["Dy", 0.7663, 0.7134, 0.8319], ["Dy", 0.5999, 0.4271, 0.5934], ["O", 0.9184, 0.3614, 0.8734], ["Dy", 0.4743, 0.1263, 0.7237], ["O", 0.4823, 0.4625, 0.7271], ["O", 0.0978, 0.4202, 0.5793], ["O", 0.8869, 0.8286, 0.8582], ["O", 0.11, 0.2454, 0.7449], ["O", 0.7622, 0.5067, 0.7756], ["O", 0.2621, 0.9785, 0.809], ["O", 0.6021, 0.0383, 0.744], ["O", 0.5358, 0.1351, 0.9488], ["Dy", 0.3453, 0.4807, 0.675], ["O", 0.7939, 0.81, 0.517], ["Dy", 0.9742, 0.1297, 0.7594], ["O", 0.8627, 0.2208, 0.5532], ["Dy", 0.7027, 0.449, 0.8347], ["Zr", 0.2461, 0.507, 0.893], ["Dy", 0.4259, 0.3602, 0.7763], ["O", 0.0508, 0.2145, 0.5847], ["O", 0.8175, 0.8327, 0.9696], ["Dy", 0.499, 0.3415, 0.8847], ["O", 0.6638, 0.851, 0.8185], ["Dy", 0.4094, 0.7093, 0.7194], ["Dy", 0.1563, 0.31, 0.6205], ["O", 0.7863, 0.1161, 0.6501], ["O", 0.9238, 0.9763, 0.5109], ["O", 0.7115, 0.7114, 0.8951], ["O", 0.8586, 0.7368, 0.7767], ["O", 0.105, 0.6872, 0.6291], ["O", 0.532, 0.4207, 0.8208], ["Zr", 0.0427, 0.9593, 0.6793], ["Dy", 0.8442, 0.795, 0.7141], ["Dy", 0.2943, 0.8284, 0.8396], ["Dy", 0.0792, 0.281, 0.5267], ["O", 0.7249, 0.8928, 0.6743], ["Dy", 0.0531, 0.7964, 0.7829], ["O", 0.0173, 0.8444, 0.9362], ["Dy", 0.7836, 0.3539, 0.7465], ["O", 0.1597, 0.8963, 0.6497], ["Dy", 0.3967, 0.0466, 0.926], ["O", 0.6154, 0.2301, 0.8622], ["Dy", 0.0264, 0.7366, 0.8819], ["O", 0.2671, 0.9653, 0.5844], ["Dy", 0.726, 0.1838, 0.5939], ["Dy", 0.4221, 0.6464, 0.5992], ["O", 0.0955, 0.5767, 0.8932], ["O", 0.5677, 0.1249, 0.5859], ["Zr", 0.5598, 0.3468, 0.6969], ["O", 0.9774, 0.3173, 0.9552], ["O", 0.2706, 0.4126, 0.7813], ["O", 0.7878, 0.665, 0.6821], ["O", 0.2394, 0.2962, 0.532], ["O", 0.5008, 0.7351, 0.9535], ["O", 0.4237, 0.0556, 0.5308], ["Dy", 0.4545, 0.2061, 0.6269], ["O", 0.7936, 0.0264, 0.5734], ["O", 0.5639, 0.1989, 0.6753], ["Dy", 0.9428, 0.1705, 0.6612], ["O", 0.6743, 0.6066, 0.9619], ["O", 0.2227, 0.7632, 0.7847], ["Dy", 0.2554, 0.5837, 0.7823], ["O", 0.4346, 0.8605, 0.7584], ["O", 0.6565, 0.3119, 0.5481], ["O", 0.4291, 0.3397, 0.4965], ["O", 0.4946, 0.3887, 0.6454], ["O", 0.5042, 0.3841, 0.9489], ["O", 0.7566, 0.3599, 0.6182], ["O", 0.4545, 0.1887, 0.7869], ["O", 0.6708, 0.1305, 0.5059], ["Dy", 0.1579, 0.5745, 0.5834], ["O", 0.026, 0.4463, 0.7829], ["O", 0.3563, 0.8657, 0.507], ["O", 0.1788, 0.5811, 0.5181], ["O", 0.794, 0.0414, 0.8619], ["O", 0.4614, 0.7629, 0.848], ["O", 0.7938, 0.2129, 0.9082], ["O", 0.9223, 0.646, 0.9281], ["Dy", 0.2537, 0.9958, 0.5237], ["O", 0.3175, 0.065, 0.7142], ["O", 0.8486, 0.4777, 0.9594], ["O", 0.1807, 0.4348, 0.9438], ["O", 0.9731, 0.029, 0.6262], ["O", 0.1963, 0.3763, 0.6804], ["Zr", 0.7822, 0.5816, 0.9149], ["O", 0.0887, 0.6192, 0.9845], ["O", 0.7672, 0.3071, 0.8095], ["O", 0.5134, 0.5365, 0.8862], ["O", 0.0012, 0.3257, 0.6491], ["Dy", 0.2397, 0.2537, 0.8918], ["O", 0.2639, 0.6014, 0.7157], ["O", 0.1013, 0.1018, 0.5155], ["O", 0.0172, 0.0342, 0.895], ["O", 0.0161, 0.1819, 0.8197], ["O", 0.1461, 0.849, 0.527], ["O", 0.4288, 0.6266, 0.6615], ["O", 0.2274, 0.1889, 0.8335], ["O", 0.7697, 0.7728, 0.6048], ["O", 0.8138, 0.1114, 0.7839], ["Dy", 0.746, 0.0435, 0.7097], ["Dy", 0.9694, 0.8117, 0.5227], ["O", 0.001, 0.968, 0.7971], ["O", 0.2987, 0.8119, 0.6974], ["O", 0.5893, 0.7198, 0.721], ["O", 0.3075, 0.6005, 0.8465], ["O", 0.3973, 0.1899, 0.8871], ["O", 0.6, 0.911, 0.536], ["Dy", 0.6666, 0.1017, 0.9051], ["O", 0.3374, 0.3869, 0.8828], ["O", 0.6232, 0.2748, 0.7474], ["O", 0.4306, 0.0366, 0.637], ["Dy", 0.8297, 0.949, 0.8089], ["O", 0.2836, 0.2006, 0.6392], ["Dy", 0.0053, 0.4942, 0.8465], ["O", 0.638, 0.6515, 0.5065], ["Dy", 0.2692, 0.0287, 0.6455], ["Dy", 0.6576, 0.7862, 0.9471], ["Dy", 0.8793, 0.944, 0.9086], ["O", 0.5346, 0.7778, 0.6006], ["Dy", 0.9325, 0.6983, 0.6131], ["O", 0.0263, 0.6897, 0.7314], ["Dy", 0.8304, 0.9293, 0.6244], ["O", 0.2352, 0.0754, 0.9044], ["O", 0.0282, 0.6539, 0.8198], ["Dy", 0.526, 0.2085, 0.5275], ["O", 0.4589, 0.3065, 0.5756], ["O", 0.6796, 0.4427, 0.7047], ["Dy", 0.9228, 0.384, 0.5892], ["O", 0.2786, 0.7089, 0.5732], ["O", 0.5539, 0.0349, 0.8333], ["O", 0.9797, 0.8501, 0.5826], ["O", 0.9539, 0.404, 0.5238], ["O", 0.7734, 0.0287, 0.9467], ["O", 0.1272, 0.0962, 0.982]]}, "structure_after_r2scan": {"lattice_angstrom": [[13.113, 0.0, 0.0], [0.0, 13.113, 0.0], [0.0, 0.0, 34.028]], "sites_fractional": [["In", 0.0119, 0.0219, 0.4683], ["In", 0.3026, 0.2849, 0.4659], ["In", 0.0138, 0.5348, 0.5044], ["In", 0.2424, 0.725, 0.5087], ["In", 0.4734, 0.9349, 0.4886], ["In", 0.7374, 0.2466, 0.5025], ["In", 0.5078, 0.5132, 0.4927], ["In", 0.7217, 0.7101, 0.4684], ["Sb", 0.1253, 0.3868, 0.4372], ["Sb", 0.3955, 0.1116, 0.4329], ["Sb", 0.1379, 0.8695, 0.4351], ["Sb", 0.3674, 0.6286, 0.4438], ["Sb", 0.6358, 0.3811, 0.4435], ["Sb", 0.8679, 0.1526, 0.4353], ["Sb", 0.6179, 0.871, 0.4294], ["Sb", 0.8952, 0.6152, 0.4371], ["In", 0.0088, 0.2591, 0.386], ["In", 0.2509, 0.0023, 0.3855], ["In", 0.0055, 0.757, 0.3861], ["In", 0.2549, 0.5056, 0.3882], ["In", 0.5121, 0.2575, 0.3883], ["In", 0.7568, 0.0094, 0.3868], ["In", 0.4862, 0.739, 0.3865], ["In", 0.7528, 0.4949, 0.3882], ["Sb", 0.125, 0.125, 0.3372], ["Sb", 0.375, 0.375, 0.3372], ["Sb", 0.125, 0.625, 0.3372], ["Sb", 0.375, 0.875, 0.3372], ["Sb", 0.625, 0.125, 0.3372], ["Sb", 0.875, 0.375, 0.3372], ["Sb", 0.625, 0.625, 0.3372], ["Sb", 0.875, 0.875, 0.3372], ["In", 0.0, 0.0, 0.289], ["In", 0.25, 0.25, 0.289], ["In", 0.0, 0.5, 0.289], ["In", 0.25, 0.75, 0.289], ["In", 0.5, 0.0, 0.289], ["In", 0.75, 0.25, 0.289], ["In", 0.5, 0.5, 0.289], ["In", 0.75, 0.75, 0.289], ["Sb", 0.125, 0.375, 0.2408], ["Sb", 0.375, 0.125, 0.2408], ["Sb", 0.125, 0.875, 0.2408], ["Sb", 0.375, 0.625, 0.2408], ["Sb", 0.625, 0.375, 0.2408], ["Sb", 0.875, 0.125, 0.2408], ["Sb", 0.625, 0.875, 0.2408], ["Sb", 0.875, 0.625, 0.2408], ["In", 0.0, 0.25, 0.1927], ["In", 0.25, 0.0, 0.1927], ["In", 0.0, 0.75, 0.1927], ["In", 0.25, 0.5, 0.1927], ["In", 0.5, 0.25, 0.1927], ["In", 0.75, 0.0, 0.1927], ["In", 0.5, 0.75, 0.1927], ["In", 0.75, 0.5, 0.1927], ["Sb", 0.125, 0.125, 0.1445], ["Sb", 0.375, 0.375, 0.1445], ["Sb", 0.125, 0.625, 0.1445], ["Sb", 0.375, 0.875, 0.1445], ["Sb", 0.625, 0.125, 0.1445], ["Sb", 0.875, 0.375, 0.1445], ["Sb", 0.625, 0.625, 0.1445], ["Sb", 0.875, 0.875, 0.1445], ["In", 0.0015, 0.9969, 0.0956], ["In", 0.2445, 0.2587, 0.0967], ["In", 0.0006, 0.4992, 0.0943], ["In", 0.2391, 0.7563, 0.0959], ["In", 0.4961, 0.0078, 0.0951], ["In", 0.7535, 0.2452, 0.0946], ["In", 0.4979, 0.5008, 0.0933], ["In", 0.7391, 0.7578, 0.095], ["Sb", 0.1297, 0.3794, 0.0444], ["Sb", 0.3818, 0.149, 0.047], ["Sb", 0.1037, 0.8604, 0.0442], ["Sb", 0.3557, 0.6287, 0.0446], ["Sb", 0.6218, 0.3636, 0.0439], ["Sb", 0.8757, 0.1142, 0.0447], ["Sb", 0.6006, 0.8729, 0.0433], ["Sb", 0.8775, 0.6412, 0.0488], ["In", 0.0279, 0.2221, 0.0003], ["In", 0.2356, 0.0148, 0.0191], ["In", 0.9522, 0.7319, 0.9771], ["In", 0.2201, 0.5328, 0.988], ["In", 0.5065, 0.2466, 0.9853], ["In", 0.7652, 0.9618, 0.0005], ["In", 0.4131, 0.8019, 0.9976], ["In", 0.7423, 0.5148, 0.0077], ["O", 0.9101, 0.0248, 0.7074], ["O", 0.3847, 0.9302, 0.8708], ["O", 0.3924, 0.2587, 0.7135], ["Dy", 0.7312, 0.9709, 0.5162], ["Dy", 0.4645, 0.9546, 0.5846], ["O", 0.9015, 0.5098, 0.6137], ["O", 0.6081, 0.5996, 0.8144], ["Dy", 0.0191, 0.3586, 0.7121], ["Dy", 0.8508, 0.1847, 0.8464], ["O", 0.2954, 0.5022, 0.6122], ["Zr", 0.534, 0.8785, 0.8577], ["Dy", 0.1106, 0.9743, 0.9384], ["Dy", 0.1396, 0.7209, 0.6916], ["Dy", 0.6211, 0.1549, 0.8016], ["O", 0.4137, 0.5938, 0.7767], ["O", 0.9367, 0.8269, 0.6652], ["Dy", 0.5987, 0.5476, 0.7511], ["O", 0.1192, 0.8248, 0.8517], ["Zr", 0.4618, 0.592, 0.8365], ["O", 0.8852, 0.456, 0.713], ["O", 0.469, 0.5154, 0.5573], ["Zr", 0.8321, 0.3273, 0.9239], ["Dy", 0.1393, 0.8141, 0.5931], ["Dy", 0.229, 0.2041, 0.7068], ["Dy", 0.0995, 0.0237, 0.8405], ["Dy", 0.639, 0.7065, 0.6516], ["Dy", 0.5958, 0.849, 0.7567], ["O", 0.7101, 0.4218, 0.9015], ["Dy", 0.6428, 0.7448, 0.5556], ["O", 0.8963, 0.238, 0.7216], ["O", 0.0996, 0.877, 0.728], ["Dy", 0.3656, 0.0769, 0.8317], ["O", 0.1296, 0.3768, 0.8603], ["Dy", 0.9467, 0.0736, 0.5625], ["O", 0.8191, 0.5503, 0.8562], ["O", 0.1031, 0.0932, 0.6771], ["O", 0.9895, 0.6443, 0.5521], ["Dy", 0.0118, 0.4905, 0.9473], ["O", 0.314, 0.5608, 0.9372], ["O", 0.7643, 0.8946, 0.7496], ["O", 0.5831, 0.9073, 0.9108], ["Dy", 0.3286, 0.3951, 0.5542], ["Dy", 0.7804, 0.4843, 0.6578], ["Dy", 0.2716, 0.9029, 0.7452], ["Dy", 0.9114, 0.5669, 0.7623], ["Dy", 0.481, 0.5485, 0.9464], ["O", 0.643, 0.5531, 0.6231], ["O", 0.3258, 0.9283, 0.974], ["Dy", 0.1311, 0.2959, 0.8031], ["Dy", 0.7479, 0.6935, 0.831], ["Dy", 0.5803, 0.414, 0.5935], ["O", 0.9028, 0.3458, 0.8737], ["Dy", 0.4654, 0.1031, 0.7222], ["O", 0.4712, 0.4424, 0.7275], ["O", 0.1533, 0.3888, 0.5746], ["O", 0.8692, 0.8125, 0.8564], ["O", 0.0969, 0.226, 0.7456], ["O", 0.7479, 0.4836, 0.7773], ["O", 0.2497, 0.9591, 0.8084], ["O", 0.5951, 0.019, 0.7452], ["O", 0.522, 0.1242, 0.9468], ["Dy", 0.3367, 0.47, 0.6752], ["O", 0.7768, 0.7975, 0.5175], ["Dy", 0.9608, 0.1133, 0.7605], ["O", 0.8357, 0.2094, 0.5527], ["Dy", 0.6882, 0.4252, 0.8356], ["Zr", 0.2303, 0.4886, 0.8919], ["Dy", 0.4188, 0.3363, 0.7756], ["O", 0.0275, 0.2161, 0.5825], ["O", 0.8088, 0.8234, 0.968], ["Dy", 0.4848, 0.3276, 0.8853], ["O", 0.6506, 0.8373, 0.8182], ["Dy", 0.3992, 0.6951, 0.7193], ["Dy", 0.1407, 0.2858, 0.6241], ["O", 0.7727, 0.0998, 0.6499], ["O", 0.9083, 0.965, 0.5116], ["O", 0.6941, 0.6956, 0.895], ["O", 0.8145, 0.7002, 0.7722], ["O", 0.0899, 0.6725, 0.6302], ["O", 0.5158, 0.4067, 0.8213], ["Zr", 0.0312, 0.9478, 0.6797], ["Dy", 0.8367, 0.7732, 0.7134], ["Dy", 0.282, 0.8084, 0.8373], ["Dy", 0.0916, 0.273, 0.5273], ["O", 0.7169, 0.8741, 0.6743], ["Dy", 0.0538, 0.7876, 0.7859], ["O", 0.0095, 0.8311, 0.933], ["Dy", 0.7711, 0.3376, 0.7473], ["O", 0.1468, 0.8818, 0.6504], ["Dy", 0.3884, 0.0253, 0.9246], ["O", 0.6025, 0.2216, 0.8606], ["Dy", 0.0054, 0.7179, 0.8788], ["O", 0.2634, 0.948, 0.5865], ["Dy", 0.7051, 0.168, 0.5952], ["Dy", 0.4052, 0.6345, 0.6007], ["O", 0.0786, 0.5599, 0.8906], ["O", 0.5458, 0.1113, 0.5864], ["Zr", 0.5506, 0.3292, 0.6972], ["O", 0.9655, 0.3085, 0.9552], ["O", 0.2623, 0.3896, 0.78], ["O", 0.7929, 0.6501, 0.673], ["O", 0.2542, 0.2584, 0.5244], ["O", 0.4888, 0.7219, 0.9546], ["O", 0.4069, 0.0413, 0.5318], ["Dy", 0.4398, 0.1925, 0.6294], ["O", 0.7776, 0.0147, 0.5739], ["O", 0.5584, 0.182, 0.6754], ["Dy", 0.9256, 0.1558, 0.6625], ["O", 0.6613, 0.5954, 0.9626], ["O", 0.2181, 0.7439, 0.7813], ["Dy", 0.2496, 0.5611, 0.7803], ["O", 0.4288, 0.8463, 0.7564], ["O", 0.6322, 0.296, 0.5488], ["O", 0.4154, 0.3693, 0.4973], ["O", 0.4822, 0.3718, 0.646], ["O", 0.4874, 0.3713, 0.9491], ["O", 0.7449, 0.34, 0.6175], ["O", 0.444, 0.1646, 0.7857], ["O", 0.6453, 0.1137, 0.5066], ["Dy", 0.1468, 0.5621, 0.5837], ["O", 0.0162, 0.4266, 0.7828], ["O", 0.3418, 0.8568, 0.5074], ["O", 0.1696, 0.5747, 0.5183], ["O", 0.781, 0.026, 0.862], ["O", 0.4485, 0.7438, 0.8465], ["O", 0.7777, 0.1981, 0.9083], ["O", 0.9066, 0.6338, 0.9273], ["Dy", 0.2401, 0.9859, 0.5265], ["O", 0.305, 0.048, 0.7143], ["O", 0.8357, 0.4655, 0.9594], ["O", 0.1664, 0.4235, 0.943], ["O", 0.9617, 0.019, 0.6247], ["O", 0.1833, 0.3581, 0.6815], ["Zr", 0.7667, 0.5658, 0.9149], ["O", 0.0763, 0.6084, 0.9822], ["O", 0.7565, 0.2871, 0.8098], ["O", 0.5, 0.5198, 0.8866], ["O", 0.9853, 0.3121, 0.6494], ["Dy", 0.228, 0.2342, 0.8913], ["O", 0.2529, 0.5873, 0.7147], ["O", 0.0879, 0.0911, 0.5183], ["O", 0.0035, 0.02, 0.8949], ["O", 0.0055, 0.1656, 0.8207], ["O", 0.1291, 0.8419, 0.5286], ["O", 0.4267, 0.613, 0.6633], ["O", 0.2157, 0.1692, 0.8334], ["O", 0.7554, 0.7582, 0.6034], ["O", 0.8029, 0.0958, 0.7853], ["Dy", 0.7346, 0.021, 0.7081], ["Dy", 0.9516, 0.7995, 0.525], ["O", 0.9871, 0.9544, 0.7969], ["O", 0.2876, 0.7971, 0.6963], ["O", 0.5838, 0.6994, 0.7202], ["O", 0.2939, 0.5808, 0.8449], ["O", 0.3831, 0.171, 0.8864], ["O", 0.5826, 0.8971, 0.5372], ["Dy", 0.6494, 0.087, 0.9026], ["O", 0.3226, 0.3681, 0.8825], ["O", 0.6072, 0.2631, 0.7496], ["O", 0.4217, 0.0214, 0.641], ["Dy", 0.8167, 0.9337, 0.8091], ["O", 0.2701, 0.1821, 0.64], ["Dy", 0.9894, 0.4741, 0.8454], ["O", 0.6194, 0.6344, 0.5066], ["Dy", 0.2594, 0.011, 0.648], ["Dy", 0.6459, 0.7721, 0.9469], ["Dy", 0.8649, 0.9277, 0.9078], ["O", 0.5226, 0.7647, 0.602], ["Dy", 0.9151, 0.6777, 0.6155], ["O", 0.0036, 0.6878, 0.7324], ["Dy", 0.8222, 0.9117, 0.6231], ["O", 0.2225, 0.0513, 0.9038], ["O", 0.0025, 0.6385, 0.8172], ["Dy", 0.5008, 0.1926, 0.5305], ["O", 0.4347, 0.2909, 0.5773], ["O", 0.6702, 0.4255, 0.704], ["Dy", 0.9034, 0.3547, 0.5881], ["O", 0.2601, 0.6972, 0.5744], ["O", 0.5447, 0.0236, 0.8389], ["O", 0.9601, 0.8328, 0.5847], ["O", 0.9701, 0.3973, 0.5297], ["O", 0.7561, 0.0128, 0.9444], ["O", 0.1211, 0.0953, 0.9824]]}, "definitions": "The barrier for holes is the channel's valence edge less the insulator's, and that for electrons is the insulator's conduction edge less the channel's. By our own rule, the glass's valence edge passes over one filled level for every 20 anions, which in oxides usually puts it 0.2 to 0.7 eV under the highest, and with nitrogen can put it further. Its conduction edge passes over up to as many empty levels that are spread over fewer than ten atoms.", "notes_on_the_results": {"caveats": ["The channel has next to no gap in this calculation, and any that the real one has would lower the barrier for electrons."]}, "run_times": ["r²SCAN and HSE06 on the channel's crystal in our DFT code (8 atoms): 59 s on 16 vCPUs (AMD EPYC).", "melt, quench and vibrations of the glass with PET-MAD, 6 runs (97 atoms): 783 to 2,592 s each on 4 vCPUs (AMD EPYC, Intel Xeon).", "r²SCAN relaxation of the glass in our DFT code, 6 runs (97 atoms): 137 to 662 s each on 16 vCPUs (AMD EPYC, Intel Xeon).", "levels of the glass in our DFT code, once with HSE06 and twice with dielectric-dependent PBE0, 6 runs (97 atoms): 318 to 1,573 s each on 16 vCPUs (Intel Xeon).", "melt and quench of the insulator on the channel with PET-MAD, 10 runs (271 atoms): 553 to 1,499 s each on 16 vCPUs (AMD EPYC, Intel Xeon).", "r²SCAN relaxation of the stack in our DFT code, 10 runs (271 atoms): 380 to 994 s each on 16 vCPUs (Intel Xeon)."]}